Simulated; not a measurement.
{"formula": "Tl3(B12H12)Cl", "space_group": "R-3m", "property": "band gap", "method": {"name": "HSE06, without phonons or spin–orbit coupling, but for the values that name the coupling", "program": "dft", "known_error": "In our tests on ten halides of Tl or Pb, HSE06 without spin–orbit coupling missed the measured gap by 0.3 eV on average, either way."}, "notes": ["The change that spin–orbit coupling makes to the gap is from HSE06 made self-consistent with it.", "In our tests on five halides of Tl or Pb, HSE06's gap with the coupling was 0.4 to 1.0 eV narrower than the measured one.", "Coordinates of k are in the reciprocal axes of the conventional cell."], "structure": {"cell": {"a": 9.954, "c": 11.128}, "sites": [["Tl", "9d", 0.5, 0, 0.5], ["B", "18h", 0.0592, 0.9408, 0.3797], ["B", "18h", 0.0961, 0.9039, 0.5286], ["H", "18h", 0.1009, 0.8991, 0.294], ["H", "18h", 0.1642, 0.8358, 0.5511], ["Cl", "3a", 0, 0, 0]], "relaxed_in": "r²SCAN", "starting_structure": "a guess, made by putting other elements into another crystal's structure, and relaxing or resizing it with learned potentials"}, "values": {"band_gap_eV": 4.97, "gap_type": "indirect", "valence_top_at": "zone-boundary point k = (0.5, 0.5, 0)", "conduction_bottom_at": "zone-boundary point k = (0, 1, 0.5)", "least_direct_gap_eV": 5.03, "least_direct_gap_at": "zone-boundary point k = (0.5, 0.5, 0)", "band_gap_with_spin_orbit_eV": 4.54, "gap_type_with_spin_orbit": "direct, or nearly so", "least_direct_gap_with_spin_orbit_eV": 4.54}, "ground_state": {"method": "r²SCAN", "program": "dft", "energy_above_hull_meV_per_atom": 2, "band_gap_eV": 4.4, "band_gap_with_spin_orbit_eV": 3.9, "magnetic_order": "none"}, "run_times": {"this_property": ["HSE06 single point with band energies, 2 runs (28 atoms, 3×3×3 k-mesh): 14 s (bands at 4 k-points) and 22 s (bands at 2 k-points) on 16 vCPUs.", "HSE06+SOC single point with band energies (28 atoms, 3×3×3 k-mesh, bands at 2 k-points): 3.5 min on 16 vCPUs (Intel Xeon).", "Together these used 65 vCPU-minutes."]}}